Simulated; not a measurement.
{"what": "The passage of one Au atom through monolayer 1H-MoS₂ with one S vacancy in the upper face, at 2% biaxial tension.", "series": ["Metals through monolayer 1H-MoS₂ with one S vacancy in the upper face, at 2% biaxial tension (the metal changes)", "Au through monolayer 1H-MoS₂ with one S vacancy in the upper face, under biaxial tension (the strain changes)"], "method": "Plane-wave PAW DFT in our DFT code, with a smooth cutoff about 450 eV, Gaussian smearing of 0.01 eV, a dipole correction and a search for lower electronic states at each minimum and top. Structures, and every value that names no other method, are from r²SCAN+rVV10 on Γ alone, at its own lattice constant. The values of HSE06+rVV10, rev-vdW-DF2, RPBE are single points at those structures, and not their own minima or saddles. HSE06's rVV10 has our DFT code's own fitted damping. RPBE has no dispersion. Each value under energies includes the change that r²SCAN+rVV10 gave on a Γ-centred 3×3 k-mesh. The periodic cell is neutral, with one guest, and the sheet free-standing, with no substrate, metal film or field. Energies are static, with no zero-point or thermal terms, and with collinear spin and no spin–orbit coupling.", "search": "The learned potential PET-MAD-S 1.6 proposed the structures: it dropped the atom on up to ten spots of each face (or of one, where they're alike) and put it at 16 random places in the sheet, all within 2.5 Å of the defect's middle, and relaxed 11 ways through, of which 3 had their minima relaxed in DFT. The minima and tops given here were then relaxed in r²SCAN+rVV10, with every atom free and the cell fixed, the tops by a climbing elastic band. The atom was also dropped into the widest channel in r²SCAN+rVV10 itself. The path is the lowest over all those hops, which may be joined through copies by symmetry. Hops that looked far lower than the highest weren't climbed. No path was tried on which the atom stays behind in place of one of the sheet's, so a lower route may exist.", "lab_check": "The barriers are unchecked, as we found no measured one for a metal's passage through a known opening. Against related measurements, mostly on supported sheets or bulk crystals, r²SCAN+rVV10 missed two of our marks. Taking a top under the free atom's energy plus 0.3 eV as passable, it gave 4 of 5 reported outcomes (3 of them inferred with DFT's help), but not the only one that was blocked, Au at bilayer silica. For K on graphene it gave a binding 46% (0.46 eV) stronger, and a height just over 7% lower, than those on graphite, against marks of 25% and 7%. It met our marks on 6 bond lengths in graphene's holes (1.2% off on average; 4 are EXAFS fits of N-doped carbon powders) and on adatoms' sites and magnetism (5 of 6 right, but not Co's site).", "known_errors": "The search can miss a lower path or minimum. A second one, with other random starts and twice the effort, moved 5 of 58 random cases' barriers by over 0.1 eV: one down by 0.4 eV (53%), and four up by 8 to 14%. Another learned potential led DFT to a barrier over 0.1 eV lower in 2 of 27 (by 4 to 5%), and to such a deeper minimum in 1 of 28 (by 7% of its binding). Cells about twice as large moved 10 barriers by 0.05 eV on average (1.5% of their mean, but 45% of the smallest), and their binding energies by up to 7%, though the cases that depend most on the k-mesh weren't among them. In 4 cases VASP, on the same structures, differed by up to 0.02 eV in the barrier (at most 8%) and up to 0.13 eV in the binding energy (29% of that one).", "definitions": "A minimum counts if the guest has pulled none of the sheet's atoms from its place and lies within 3.3 Å of the defect's axis, or else only where no other was found. A landing is the lowest such one that an atom dropped from that side relaxed into, which can lie within the sheet, or at which the proposed paths stopped at over 2.1 Å from the middle on that side, if the way from there has the same top. A barrier is the path's top over that landing, so it leaves out the energy to get away again afterwards. The binding energy is the free atom's and the empty sheet's, less that of the deepest minimum that counts, which needn't lie on the path. A height is over the sheet's middle plane, as that lies about the atom. The solid metal is fcc Au.", "empty_sheet": {"cell": "Mo27S53", "unstrained_lattice_constant_A": 3.172, "faces_are_alike": false, "widest_straight_channel_radius_to_the_nuclei_A": 1.81, "cell_moment_muB": {"r²SCAN+rVV10": 0.0, "HSE06+rVV10": 0.0, "rev-vdW-DF2": 0.0, "RPBE": 0.0}, "highest_filled_and_lowest_empty_level_from_the_upper_vacuum_eV": {"r²SCAN+rVV10": [-5.96, -4.96], "HSE06+rVV10": [-6.25, -4.8]}, "about": "This is the lowest form that was found from starts near the plain cut. One whose atoms have hopped to other sites could be lower.", "largest_move_as_the_opening_relaxed_A": 0.09}, "free_atom_moment_muB": {"r²SCAN+rVV10": 1.0, "HSE06+rVV10": 1.0, "rev-vdW-DF2": 1.0, "RPBE": 1.0}, "energies": {"barrier_from_above_eV": {"r²SCAN+rVV10": 5.28, "HSE06+rVV10": 5.04, "rev-vdW-DF2": 5.28, "RPBE": 5.2}, "barrier_from_below_eV": {"r²SCAN+rVV10": 3.12, "HSE06+rVV10": 2.88, "rev-vdW-DF2": 3.21, "RPBE": 3.51}, "binding_energy_eV": {"r²SCAN+rVV10": 3.55, "HSE06+rVV10": 3.55, "rev-vdW-DF2": 3.15, "RPBE": 2.15}, "top_over_the_free_atom_eV": {"r²SCAN+rVV10": 1.74, "HSE06+rVV10": 1.49, "rev-vdW-DF2": 2.12, "RPBE": 3.05}, "deepest_minimum_over_the_solid_metal_eV": {"r²SCAN+rVV10": 0.27}, "top_over_the_solid_metal_eV": {"r²SCAN+rVV10": 5.55}, "deepest_minimum_over_an_adatom_on_the_perfect_sheet_eV": {"r²SCAN+rVV10": -2.49, "HSE06+rVV10": -2.74, "rev-vdW-DF2": -2.24, "RPBE": -1.8}, "top_over_an_adatom_on_the_perfect_sheet_eV": {"r²SCAN+rVV10": 2.79, "HSE06+rVV10": 2.3, "rev-vdW-DF2": 3.04, "RPBE": 3.4}}, "agreement": {"barrier_from_above": "The 4 functionals span 0.24 eV (5% of r²SCAN+rVV10's value), and agree on the sign.", "binding_energy": "The 4 functionals span 1.40 eV (39% of r²SCAN+rVV10's value), and agree on the sign.", "top_over_the_free_atom": "The 4 functionals span 1.56 eV (90% of r²SCAN+rVV10's value), and agree on the sign."}, "rates": {"about": "log₁₀ of the passages a second of an atom at the upper landing, by Arrhenius's law with an assumed, and not calculated, attempt frequency of 10¹³ per second. It leaves out getting away on the far side, and the atom's leaving by easier ways.", "at_100_C": {"r²SCAN+rVV10": -58.3, "HSE06+rVV10": -55.1, "rev-vdW-DF2": -58.3, "RPBE": -57.2, "spread_in_decades": 3.2}, "at_400_C": {"r²SCAN+rVV10": -26.5, "HSE06+rVV10": -24.7, "rev-vdW-DF2": -26.5, "RPBE": -25.9, "spread_in_decades": 1.8}}, "landing_from_above": {"height_A": 1.87, "nearest_neighbours_A": {"Mo": [2.7, 2.72, 2.75]}, "guest_hirshfeld_moment_muB": 0.1, "guest_bader_charge_e": -0.24, "largest_move_of_a_sheet_atom_A": 0.13, "cell_moment_muB": {"r²SCAN+rVV10": 1.0, "HSE06+rVV10": 1.0, "rev-vdW-DF2": 1.0, "RPBE": 1.0}, "highest_filled_and_lowest_empty_level_from_the_upper_vacuum_eV": {"r²SCAN+rVV10": [-5.16, -4.89], "HSE06+rVV10": [-5.55, -4.77]}}, "landing_from_below": {"height_A": -3.68, "nearest_neighbours_A": {"S": [2.24]}, "guest_hirshfeld_moment_muB": 0.03, "guest_bader_charge_e": 0.1, "largest_move_of_a_sheet_atom_A": 0.22, "cell_moment_muB": {"r²SCAN+rVV10": 1.0, "HSE06+rVV10": 1.0, "rev-vdW-DF2": 1.0, "RPBE": 1.0}, "highest_filled_and_lowest_empty_level_from_the_upper_vacuum_eV": {"r²SCAN+rVV10": [-5.53, -4.99], "HSE06+rVV10": [-6.03, -4.91]}}, "top_of_the_path": {"height_A": -2.16, "nearest_neighbours_A": {"S": [2.22, 2.35], "Mo": [2.61]}, "guest_hirshfeld_moment_muB": 0.02, "guest_bader_charge_e": 0.1, "sheet_bonds_opened": ["Mo–S from 2.38 to 3.99 Å"], "sheet_bonds_made": ["Mo–S from 4.06 to 2.56 Å"], "largest_move_of_a_sheet_atom_A": 1.28, "cell_moment_muB": {"r²SCAN+rVV10": 1.0, "HSE06+rVV10": 1.0, "rev-vdW-DF2": 1.0, "RPBE": 1.0}, "highest_filled_and_lowest_empty_level_from_the_upper_vacuum_eV": {"r²SCAN+rVV10": [-5.62, -5.23], "HSE06+rVV10": [-5.95, -5.1]}, "energy_of_bending_the_sheet_alone_eV": 4.85}, "path": {"about": "From above to below, in r²SCAN+rVV10, without the finer mesh. Energies count from the landing from above, and the images' include the smearing's entropy.", "steps": [{"minimum_eV": 0.0, "height_A": 1.87, "nearest_neighbours_A": {"Mo": [2.7, 2.72, 2.75]}}, {"hop": "climbed", "top_eV": 5.25, "images_height_A": [1.87, 1.4, 0.7, -0.08, -0.08, -0.99, -2.16, -2.93, -3.68], "images_eV": [0.0, 3.04, 3.96, 4.74, 4.74, 4.8, 5.25, 2.97, 2.17], "images_cell_moment_muB": [1.0, 1.0, 1.0, 1.0, 1.0, 1.0, 1.0, 1.0, 1.0]}, {"minimum_eV": 2.17, "height_A": -3.68, "nearest_neighbours_A": {"S": [2.24]}}], "crosses_this_far_from_the_axis_A": 0.9, "higher_paths_tops_eV": [6.02]}, "structures": {"about": "Cartesian positions in Å, from r²SCAN+rVV10, of the guest and of 24 of the sheet's atoms about its way.", "cell": [[14.561, 8.407, 0.0], [-14.561, 8.407, 0.0], [0.0, 0.0, 17.0]], "empty": ["Mo 3.20 -1.85 -0.03", "Mo 1.58 0.91 -0.06", "S 3.15 0.00 1.51", "S 3.22 0.02 -1.57", "Mo 4.84 0.94 0.00", "Mo -1.58 0.91 -0.06", "S 0.00 0.00 -1.59", "S -1.57 2.73 1.51", "S -1.63 2.78 -1.57", "Mo 0.00 3.70 -0.03", "S 1.57 2.73 1.51", "S 1.63 2.78 -1.57", "Mo 3.23 3.72 0.00", "S 4.84 2.80 1.55", "S 4.86 2.80 -1.52", "Mo -3.20 -1.85 -0.03", "S -1.58 -2.73 1.51", "S -1.59 -2.80 -1.57", "Mo 1.61 -4.66 0.00", "Mo 0.00 -1.82 -0.06", "S 1.58 -2.73 1.51", "S 1.59 -2.80 -1.57", "S -3.15 0.00 1.51", "S -3.22 0.02 -1.57"], "landing_from_above": ["Au 0.01 -0.01 1.90", "Mo 3.23 -1.86 0.00", "Mo 1.68 0.99 -0.05", "S 3.22 0.02 1.52", "S 3.26 0.00 -1.56", "Mo 4.86 0.94 -0.01", "Mo -1.65 0.94 0.00", "S 0.01 0.00 -1.47", "S -1.60 2.79 1.54", "S -1.63 2.79 -1.54", "Mo 0.00 3.73 -0.01", "S 1.62 2.81 1.53", "S 1.63 2.83 -1.57", "Mo 3.24 3.75 -0.01", "S 4.86 2.81 1.53", "S 4.86 2.81 -1.54", "Mo -3.22 -1.86 -0.01", "S -1.63 -2.81 1.54", "S -1.62 -2.83 -1.56", "Mo 1.61 -4.67 0.01", "Mo -0.04 -1.93 -0.02", "S 1.60 -2.79 1.53", "S 1.61 -2.81 -1.54", "S -3.23 -0.01 1.54", "S -3.24 0.01 -1.55"], "landing_from_below": ["Au 0.00 -0.03 -3.61", "Mo 3.22 -1.86 -0.03", "Mo 1.71 0.94 -0.08", "S 3.21 -0.01 1.52", "S 3.28 0.00 -1.59", "Mo 4.87 0.92 -0.01", "Mo -1.71 0.94 -0.08", "S 0.00 0.02 -1.37", "S -1.61 2.75 1.51", "S -1.63 2.83 -1.57", "Mo 0.00 3.72 -0.01", "S 1.61 2.75 1.51", "S 1.63 2.83 -1.57", "Mo 3.24 3.74 0.00", "S 4.85 2.80 1.53", "S 4.86 2.81 -1.53", "Mo -3.22 -1.86 -0.03", "S -1.60 -2.75 1.52", "S -1.60 -2.82 -1.56", "Mo 1.62 -4.67 0.01", "Mo 0.00 -1.90 -0.04", "S 1.60 -2.75 1.52", "S 1.60 -2.82 -1.56", "S -3.21 -0.01 1.52", "S -3.28 0.00 -1.59"], "top_of_the_path": ["Au 1.56 0.23 -2.39", "Mo 3.33 -1.95 -0.12", "Mo 2.66 1.50 -0.40", "S 3.31 -0.04 1.34", "S 3.79 -0.29 -1.85", "Mo 5.11 0.75 -0.02", "Mo -1.79 0.89 -0.24", "S -0.57 -0.23 -1.96", "S -1.57 2.64 1.43", "S -1.67 2.86 -1.61", "Mo -0.06 3.82 -0.07", "S 1.60 2.78 1.35", "S 1.58 3.22 -1.71", "Mo 3.16 4.03 0.01", "S 4.76 2.75 1.48", "S 4.64 2.70 -1.51", "Mo -3.31 -1.89 -0.07", "S -1.64 -2.72 1.44", "S -1.79 -2.96 -1.67", "Mo 1.60 -4.64 -0.02", "Mo -0.17 -1.95 -0.28", "S 1.52 -2.63 1.35", "S 1.63 -2.86 -1.66", "S -3.20 -0.05 1.47", "S -3.47 -0.03 -1.64"]}, "run_times": ["relaxation with r²SCAN+rVV10 in our DFT code (3 atoms): 6 s on 8 vCPUs (AMD EPYC).", "starting structures, relaxed by the learned potential PET-MAD-S 1.6 (80 atoms): 47 s on 4 vCPUs (AMD EPYC).", "r²SCAN+rVV10 relaxations in our DFT code, with searches for lower electronic states, 20 runs (80 to 81 atoms): 99 to 345 s each on 16 vCPUs (AMD EPYC).", "a search for resting places and paths, by the learned potential PET-MAD-S 1.6 (81 atoms): 555 s on 8 vCPUs (Intel Xeon).", "r²SCAN+rVV10 climbing elastic band in our DFT code, with a search for lower electronic states at its top, 3 runs (81 atoms): 1,014 to 1,342 s each on 16 vCPUs (AMD EPYC).", "single points in our DFT code, with searches for lower electronic states, by r²SCAN+rVV10, rev-vdW-DF2, RPBE, 5 runs (1 to 81 atoms): 32 to 621 s each on 16 vCPUs (AMD EPYC).", "HSE06+rVV10 single point in our DFT code, started from r²SCAN+rVV10's, with searches for lower electronic states, 5 runs (1 to 81 atoms): 14 to 61 s each on one H200.", "single points in our DFT code, with searches for lower electronic states, by r²SCAN+rVV10 (80 atoms): 233 s on 16 vCPUs (AMD EPYC).", "r²SCAN+rVV10 relaxation of the solid metal in our DFT code (1 atoms): 7 s on 8 vCPUs (AMD EPYC)."]}